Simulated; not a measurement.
{"formula": "Ce(HPO3)2", "space_group": "P-3m1", "property": "electric field gradients and quadrupole couplings", "method": {"name": "r²SCAN+rVV10", "program": "dft", "known_error": "In our tests on 74 crystals, 83 quadrupole couplings of various elements lay typically 10% from the measured ones, and within 25% four times in five, though small ones can be far off."}, "notes": ["The gradients are for atoms at rest. Vzz is the tensor's principal value of largest size. A coupling is the size of eQVzz/h, for the isotope's tabulated quadrupole moment Q (Stone, IAEA, INDC(NDS)-0833, 2021).", "Spin–orbit coupling is left out, which can move the gradients at and beside Ce. In our tests it moved some heavy elements' by next to nothing, and Bi's in Bi₂Se₃ by over half.", "Our tests had no ²H. Where water or a CH₃, NH₃ or NH₄ group turns, a measured coupling is an average, and can be far smaller.", "The remaining notes are on the crystal's structure and ground state.", "The gap in r²SCAN+rVV10 is typically 20 to 30% too narrow, by our tests."], "structure": {"cell": {"a": 5.748, "c": 5.186}, "sites": [["Ce", "1a", 0, 0, 0], ["H", "2d", "1/3", "2/3", 0.4056], ["P", "2d", "1/3", "2/3", 0.6755], ["O", "6i", 0.1867, 0.8133, 0.7616]], "relaxed_in": "r²SCAN+rVV10", "starting_structure": "a measured one from the Crystallography Open Database"}, "values": {"sites": {"Ce": {"Vzz_1e21_V_per_m2": 9.96, "asymmetry": 0.0}, "H": {"Vzz_1e21_V_per_m2": 1.72, "asymmetry": 0.0, "isotope": "2H", "quadrupole_coupling_size_MHz": 0.119, "highest_NQR_line_MHz": 0.089}, "P": {"Vzz_1e21_V_per_m2": -2.49, "asymmetry": 0.0}, "O": {"Vzz_1e21_V_per_m2": 8.11, "asymmetry": 0.07, "Vzz_axis": "towards a neighbouring P", "isotope": "17O", "quadrupole_coupling_size_MHz": 5.02, "highest_NQR_line_MHz": 1.51}}}, "ground_state": {"method": "r²SCAN+rVV10", "program": "dft", "energy_above_hull_meV_per_atom": 120, "magnetic_order": "none"}, "notes_on_the_results": {"notes": ["Among the atoms of O, Vzz lies along 3 different directions.", "By Löwdin's projections, O's p orbital along the axis of Vzz holds 1.52 electrons, and the two across it 1.75 each on average. These counts move charge from anions to cations, so they compare only between sites with like neighbours, and to about 0.03 electron. In our tests such counts followed large changes of a gradient, but not always those of about 10%.", "The remaining notes are on the crystal's structure and ground state.", "Its volume ends 6% smaller and its cell's c ends 8% shorter than in the measured structure from which it began. The calculation leaves out thermal and zero-point expansion."]}, "run_times": {"this_property": ["r²SCAN+rVV10 single point with electric field gradients (11 atoms, 336 k-points): 14 s on 4 vCPUs (AMD EPYC).", "r²SCAN+rVV10 single point (11 atoms, 336 k-points): 15 s on 4 vCPUs (AMD EPYC).", "Together these used 1.9 vCPU-minutes."]}}